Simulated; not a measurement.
{"formula": "ZnAu2F12", "space_group": "C2/c", "property": "spin–orbit splittings at the band edges", "method": {"name": "r²SCAN with spin–orbit coupling", "program": "dft", "known_error": "In our tests on 11 semiconductors with no atom heavier than tellurium, r²SCAN's split-off energies were typically 5% under the measured ones (in Carrier and Wei, arXiv:cond-mat/0403409), while its gaps are usually too narrow, and its spin splittings have had only one test against measurement (Sakano et al., arXiv:1205.3005)."}, "notes": ["The bands, and so the gap, were made self-consistent with spin–orbit coupling, with no atom moved.", "The crystal has an inversion, which with time reversal keeps every level twofold, so no band's spins are split.", "Coordinates of k are in the reciprocal axes of the conventional cell.", "The remaining notes are on the crystal's structure and ground state.", "In our tests on compounds of Rh, Ir, Pd, Pt or Au with oxygen or a halogen, the gap in r²SCAN was typically 30 to 50% narrower than HSE06's, which may itself be too wide."], "values": {"r²SCAN_gap_without_the_coupling_eV": 2.37, "r²SCAN_gap_with_the_coupling_eV": 2.36, "valence_top_at": "near k = (0.42, 0, 0.08)", "conduction_bottom_at": "zone-boundary point k = (0.5, 0.5, 0)", "valence_spin_splitting_meV": 0, "valence_spin_splitting_coefficient_α_eV_Å": 0, "conduction_spin_splitting_meV": 0, "conduction_spin_splitting_coefficient_α_eV_Å": 0}, "structure": {"cell": {"a": 10.565, "b": 8.489, "c": 9.834, "beta": 117.11}, "sites": [["Zn", "4e", 0, 0.1664, 0.25], ["Au", "8f", 0.2487, 0.0007, 0.6232], ["F", "8f", 0.1261, 0.1595, 0.4788], ["F", "8f", 0.1262, -0.0014, 0.7243], ["F", "8f", 0.1336, 0.3489, 0.7376], ["F", "8f", 0.131, 0.3345, 0.2396], ["F", "8f", 0.132, 0.157, 0.9914], ["F", "8f", 0.1341, 0.4955, 0.4742]], "relaxed_in": "r²SCAN", "starting_structure": "a guess, made by putting other elements into another crystal's structure, and relaxing or resizing it with learned potentials"}, "ground_state": {"method": "r²SCAN", "program": "dft", "energy_above_hull_meV_per_atom": 0, "magnetic_order": "none"}, "notes_on_the_results": {"notes": ["Without the coupling, neither edge is a threefold level that lies clear of the other bands, so no split-off energy is given."]}, "run_times": {"this_property": ["r²SCAN+SOC single point with band energies (30 atoms, 36 k-points, with a search for the band edges over many further k-points): 28 s on 16 vCPUs (AMD EPYC)."]}}